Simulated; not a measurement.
{"subject": "A step of wet etching: the Si–C bond of Si(CH₃)(OH)₂–CH₃, attacked in water by OH⁻, with 3 further water molecules", "context": "The cluster is a free molecule that stands for one site of a low-k organosilicate, with no lattice to hold it. The etchant is met in TMAH, KOH and ammonia baths. Clusters and etchants are crossed systematically, so this needn't be a workable etch, and one step's rate isn't a film's etch rate.", "cluster_smiles": "C[Si:1](O)(O)[CH3:2]", "etchant_smiles": "[OH-:3]", "numbered_atoms": "1 is the centre, 2 leaves it, and 3 or an atom like it attacks. Protons on N, O, S and halogens are free to move, so the names are of the starting forms.", "total_charge": -1, "method": {"search": "A learned potential (OrbMol-v2), with a correction for the solvent that we fitted to DFT, searched at random for the complexes, intermediates and saddles, with protons passing directly or by way of the other molecules. It kept only paths on which the named etchant breaks the named bond, though a water may bind the centre too, and which leave the cluster's other bonds whole. So an attack by another of the molecules, on another bond or on a capping group may be faster. Most of that search ran on a quicker network that we taught to copy the potential, which then refined the lowest. All structures are closed shells, so no path by way of radicals, or of the solid's own electrons and holes, was searched.", "structures_and_vibrations": "B3LYP-D4 in PySCF, in a C-PCM continuum of water with SMD's radii (but at least 2 Å for metals), then converged the lowest candidates, followed each saddle downhill to both its ends by relaxations in short steps, and gave the vibrations, by differences of its forces. Its basis is def2-SVP on H to F, and def2-TZVP on heavier atoms without the main groups' f functions, with diffuse functions on N, chalcogens and halogens. Every structure, vibration and energy here is from DFT or beyond. ", "energies": "Final energies are single points by PySCF, in the def2-TZVPD basis with density fitting, in SMD's continuum of water at 25 °C, with SMD18's radii for Br and I and at least 2 Å for each metal. Elements past Kr have def2's scalar-relativistic core potentials, and there is no other relativity, no spin–orbit coupling and no counterpoise correction. The second continuum is C-PCM, with 1.2 times the van der Waals radii (1.32 Å for H, and at least 2.4 Å for metals) and no surface tensions. The values in a vacuum are on the same structures. There most ions with two or more negative charges don't bind their last electrons, which only the basis holds in. CCSD(T) is a composite estimate of its basis limit in a vacuum, with ωB97M-V's solvation energy added: Hartree–Fock in quadruple zeta, MP2's correlation extrapolated from triple and quadruple zeta (both by PySCF), and Psi4's DLPNO-CCSD(T) less its local MP2 in triple zeta, with its normal cut-offs, but for a tight one on pairs and looser ones on triples. The bases are jun-cc-pV(n+d)Z for H, B to F and Al to Cl, cc-pwCVnZ for the d block, and aug-cc-pwCVnZ less its highest diffuse shell for the heavier p block, with core potentials from Cu on. The d block's outer cores and the heavier p block's d shells are correlated, and other cores are frozen. On 14 small reactions of ours, the local approximation was 0.014 eV (0.6% of their mean size) from canonical CCSD(T) on average, and at most 0.04 eV (3%), and bound every complex a little too weakly.", "charges_and_bond_orders": "Charges, Wiberg's bond orders (both in intrinsic atomic orbitals) and frontier levels are ωB97M-V's in SMD. Atoms are numbered by their lines in that point's own structure, and angles are in degrees.", "free_energies": "A free energy adds to each method's energy the zero-point and thermal terms of a rigid rotor and harmonic oscillator, with Grimme's free-rotor entropy for soft modes, at 1 mol/L. Each state is the lowest arrangement that was found for it, with no symmetry number or entropy of conformers, so values are for one bond. Changes of conformer and of hydrogen bonds, the moves of protons away from an intermediate's centre or within the reactants' and products' complexes, and a metal's uptake of water are all taken to be fast.", "barriers_and_rates": "The barrier is the largest rise in free energy along the path, from the separate reactants, their complex, or any intermediate that is reached before that rise's top. B3LYP-D4, with estimated thermal terms, judges which minima off the path are so reached. But where such a minimum seemed deep enough to raise the barrier, and its way in lay within about 30 kJ/mol of that top, ωB97M-V at 25 °C settles it for all methods. Every method's barrier is along the path that is lowest by ωB97M-V, which needn't be its own lowest. Rates are Eyring's, with no tunnelling or recrossing. The continuum is that of pure water at 25 °C at every temperature, which is a rough stand-in for a hot or concentrated bath, and its own entropy is counted in the energy. Bringing molecules together costs a gas's entropy here, so a barrier from the separate reactants probably grows too fast with temperature, by roughly 15 kJ/mol in 100 K, and these rates give no reliable activation energy."}, "known_errors": "These calculations missed their check against measurements, in every method. On 31 measured rates of molecules in water, ωB97M-V's barriers are 13 kJ/mol (17%) off on average, which is over a hundredfold in rate. It orders 49 of 53 clearly different pairs of molecules' rates rightly, but its differences are about as far off as the measured ones are large. Against 19 etch rates of Si, Ge and their compounds, each taken as one site's barrier, it's 27 kJ/mol (30%) off, and orders only 16 of 21 clear pairs rightly, so it doesn't predict selectivities. Its 22 activation energies are 30 kJ/mol (51%) too low on average. No molecule tested an oxidation, fluoride's attack on Si, or any bond of Si or Ge but Si–O, and nothing tested HfO₂, ZrO₂, a low-k film or any III–V compound but AlN. Water's own path also runs in such a bath, so a barrier above water's doesn't mean that this etchant slows the step. In our own tests, three new searches in place of the one, with an earlier and less thorough way of following them up, moved 102 barriers by 4 kJ/mol (6%) on average, 13 of them by over 10, and by at most 26. Converging and vibrating the structures again in a triple-zeta basis on every atom moved 21 smaller cases' barriers by 1.2 kJ/mol (1.4%) on average, and by at most 4. The forces leave out the grid's response. Adding it, on a finer grid, moved 34 structures' free energies by 0.3 kJ/mol on average (0.4% of a typical barrier), and by at most 3.", "separate_reactants": {"about": "The zero of every level is the cluster alone at 1 mol/L, and the etchant together with its waters at 1 mol/L, each in the continuum.", "cluster": {"centre": "Si2", "centre's_charge": 1.74, "centre's_neighbours": [{"atoms": "Si2–C3", "group": "CH₃, which leaves", "length_ang": 1.857, "bond_order": 0.8, "charge": -0.94}, {"atoms": "Si2–C1", "group": "CH₃", "length_ang": 1.849, "bond_order": 0.83, "charge": -0.93, "angle_from_the_leaving_atom": 115}, {"atoms": "Si2–O4", "group": "OH", "length_ang": 1.668, "bond_order": 0.74, "charge": -0.92, "hydrogen_bonds_accepted": 0, "angle_from_the_leaving_atom": 110}, {"atoms": "Si2–O5", "group": "OH", "length_ang": 1.668, "bond_order": 0.74, "charge": -0.92, "hydrogen_bonds_accepted": 0, "angle_from_the_leaving_atom": 110}], "highest_filled_eV": -10.526, "lowest_empty_eV": 0.818}, "etchant_with_its_waters": {"molecules": "OH⁻ + 3 H₂O", "highest_filled_eV": -9.85}}, "mechanism": "associative: the centre takes a new group, and the bond breaks afterwards", "lowest_path_found": [{"point": "the reactants' complex", "molecules": "SiC₂H₇O₂⁻ + 4 H₂O", "free_energy_at_25_C_kJ_per_mol": {"ωB97M-V": -0.1, "PBE0-D3(BJ)": -2.4, "r²SCAN-D4": -5.1, "LC-ωPBE-D3(BJ)": 2.7, "CCSD(T)": -2.6, "ωB97M-V in C-PCM": -3.9}, "energy_without_thermal_terms_by_ωB97M-V_kJ_per_mol": -61.0, "centre": "Si2", "centre's_charge": 1.69, "centre's_neighbours": [{"atoms": "Si2–C5", "group": "CH₃, which leaves", "length_ang": 1.868, "bond_order": 0.78, "charge": -0.93}, {"atoms": "Si2–C1", "group": "CH₃", "length_ang": 1.874, "bond_order": 0.76, "charge": -0.94, "angle_from_the_leaving_atom": 111}, {"atoms": "Si2–O3", "group": "O", "length_ang": 1.62, "bond_order": 0.88, "charge": -1.02, "hydrogen_bonds_accepted": 3, "angle_from_the_leaving_atom": 112}, {"atoms": "Si2–O4", "group": "OH", "length_ang": 1.681, "bond_order": 0.72, "charge": -0.95, "hydrogen_bonds_accepted": 0, "angle_from_the_leaving_atom": 104}], "imaginary_modes_counted_as_real_per_cm": ["45i"]}, {"point": "saddle 1", "what": "Between the two ends of its descents, Si2–O6 forms.", "unstable_mode_per_cm": "140i", "that_mode_mostly_changes": ["Si2–O6"], "free_energy_at_25_C_kJ_per_mol": {"ωB97M-V": 64.5, "PBE0-D3(BJ)": 71.2, "r²SCAN-D4": 62.9, "LC-ωPBE-D3(BJ)": 73.8, "CCSD(T)": 67.9, "ωB97M-V in C-PCM": 64.4}, "energy_without_thermal_terms_by_ωB97M-V_kJ_per_mol": -7.0, "centre": "Si2", "centre's_charge": 1.69, "centre's_neighbours": [{"atoms": "Si2–C5", "group": "CH₃, which leaves", "length_ang": 1.876, "bond_order": 0.79, "charge": -0.92}, {"atoms": "Si2–C1", "group": "CH₃", "length_ang": 1.872, "bond_order": 0.8, "charge": -0.91, "angle_from_the_leaving_atom": 119}, {"atoms": "Si2–O3", "group": "OH", "length_ang": 1.722, "bond_order": 0.65, "charge": -0.95, "hydrogen_bonds_accepted": 0, "angle_from_the_leaving_atom": 103}, {"atoms": "Si2–O4", "group": "OH", "length_ang": 1.684, "bond_order": 0.72, "charge": -0.92, "hydrogen_bonds_accepted": 0, "angle_from_the_leaving_atom": 116}, {"atoms": "Si2–O6", "group": "OH", "length_ang": 2.396, "bond_order": 0.19, "charge": -0.9, "hydrogen_bonds_accepted": 2, "angle_from_the_leaving_atom": 82}]}, {"point": "intermediate 1", "what": "an adduct", "molecules": "SiC₂H₉O₃⁻ + 3 H₂O", "free_energy_at_25_C_kJ_per_mol": {"ωB97M-V": 54.6, "PBE0-D3(BJ)": 63.5, "r²SCAN-D4": 56.1, "LC-ωPBE-D3(BJ)": 64.5, "CCSD(T)": 55.5, "ωB97M-V in C-PCM": 52.1}, "energy_without_thermal_terms_by_ωB97M-V_kJ_per_mol": -26.8, "centre": "Si2", "centre's_charge": 1.66, "centre's_neighbours": [{"atoms": "Si2–C5", "group": "CH₃, which leaves", "length_ang": 1.895, "bond_order": 0.77, "charge": -0.91}, {"atoms": "Si2–C1", "group": "CH₃", "length_ang": 1.888, "bond_order": 0.78, "charge": -0.91, "angle_from_the_leaving_atom": 117}, {"atoms": "Si2–O3", "group": "OH", "length_ang": 1.735, "bond_order": 0.65, "charge": -0.88, "hydrogen_bonds_accepted": 1, "angle_from_the_leaving_atom": 127}, {"atoms": "Si2–O4", "group": "OH", "length_ang": 1.86, "bond_order": 0.48, "charge": -0.94, "hydrogen_bonds_accepted": 1, "angle_from_the_leaving_atom": 91}, {"atoms": "Si2–O6", "group": "OH", "length_ang": 1.832, "bond_order": 0.51, "charge": -0.91, "hydrogen_bonds_accepted": 1, "angle_from_the_leaving_atom": 89}]}, {"point": "saddle 2", "what": "Between the two ends of its descents, Si2–C5 breaks and H24 moves from O9 to C5.", "unstable_mode_per_cm": "350i", "that_mode_mostly_changes": ["C5–H24", "Si2–C5"], "free_energy_at_25_C_kJ_per_mol": {"ωB97M-V": 132.7, "PBE0-D3(BJ)": 137.6, "r²SCAN-D4": 131.8, "LC-ωPBE-D3(BJ)": 151.5, "CCSD(T)": 134.2, "ωB97M-V in C-PCM": 124.1}, "energy_without_thermal_terms_by_ωB97M-V_kJ_per_mol": 65.5, "centre": "Si2", "centre's_charge": 1.77, "centre's_neighbours": [{"atoms": "Si2–C5", "group": "CH₃, which leaves", "length_ang": 2.693, "bond_order": 0.21, "charge": -1.07}, {"atoms": "Si2–C1", "group": "CH₃", "length_ang": 1.862, "bond_order": 0.79, "charge": -0.92, "angle_from_the_leaving_atom": 84}, {"atoms": "Si2–O3", "group": "OH", "length_ang": 1.688, "bond_order": 0.68, "charge": -0.88, "hydrogen_bonds_accepted": 1, "angle_from_the_leaving_atom": 81}, {"atoms": "Si2–O4", "group": "OH", "length_ang": 1.682, "bond_order": 0.71, "charge": -0.95, "hydrogen_bonds_accepted": 0, "angle_from_the_leaving_atom": 174}, {"atoms": "Si2–O9", "group": "OH", "length_ang": 1.682, "bond_order": 0.69, "charge": -0.92, "hydrogen_bonds_accepted": 1, "angle_from_the_leaving_atom": 74}], "other_changing_bonds": [{"atoms": "C5–H24", "length_ang": 1.885, "bond_order": 0.12}]}, {"point": "the products' complex", "molecules": "SiCH₅O₃⁻ + CH₄ + 3 H₂O", "free_energy_at_25_C_kJ_per_mol": {"ωB97M-V": -95.7, "PBE0-D3(BJ)": -88.4, "r²SCAN-D4": -100.9, "LC-ωPBE-D3(BJ)": -87.0, "CCSD(T)": -97.8, "ωB97M-V in C-PCM": -94.1}, "energy_without_thermal_terms_by_ωB97M-V_kJ_per_mol": -154.9, "centre": "Si2", "centre's_charge": 1.78, "centre's_neighbours": [{"atoms": "Si2–C5", "group": "CH₄, which leaves", "length_ang": 4.233, "bond_order": 0, "charge": -0.67}, {"atoms": "Si2–C1", "group": "CH₃", "length_ang": 1.86, "bond_order": 0.76, "charge": -0.94}, {"atoms": "Si2–O3", "group": "OH", "length_ang": 1.668, "bond_order": 0.71, "charge": -0.96, "hydrogen_bonds_accepted": 0}, {"atoms": "Si2–O4", "group": "O", "length_ang": 1.598, "bond_order": 0.95, "charge": -1.09, "hydrogen_bonds_accepted": 2}, {"atoms": "Si2–O8", "group": "OH", "length_ang": 1.684, "bond_order": 0.68, "charge": -0.94, "hydrogen_bonds_accepted": 0}]}], "barrier": {"at_25_C_kJ_per_mol": {"ωB97M-V": 132.8, "PBE0-D3(BJ)": 140.0, "r²SCAN-D4": 136.9, "LC-ωPBE-D3(BJ)": 151.5, "CCSD(T)": 136.7, "ωB97M-V in C-PCM": 128.0}, "range_over_the_methods_kJ_per_mol": 23.5, "that_range_as_percent_of_ωB97M-V's_barrier": 18, "by_ωB97M-V_it_runs": "from the reactants' complex to saddle 2", "its_parts_by_ωB97M-V_kJ_per_mol": {"energy_in_a_vacuum": 93.9, "the_continuum": 32.6, "zero_point_energy": -0.8, "thermal_enthalpy": -4.5, "minus_T_times_entropy": 11.6}, "the_same_rise_by_the_structures'_B3LYP-D4_kJ_per_mol": 167.0}, "rates": [{"celsius": 25, "barrier_by_ωB97M-V_kJ_per_mol": 132.8, "log10_of_the_rate_per_second_with_1_mol_per_L_of_etchant": {"ωB97M-V": -10.5, "PBE0-D3(BJ)": -11.7, "r²SCAN-D4": -11.2, "LC-ωPBE-D3(BJ)": -13.7, "CCSD(T)": -11.2, "ωB97M-V in C-PCM": -9.6}, "log10_of_the_dilute_rate_constant_from_the_separate_reactants_by_ωB97M-V_L_per_mol_s": -10.5}, {"celsius": 80, "barrier_by_ωB97M-V_kJ_per_mol": 143.4, "log10_of_the_rate_per_second_with_1_mol_per_L_of_etchant": {"ωB97M-V": -8.3, "PBE0-D3(BJ)": -9.1, "r²SCAN-D4": -8.2, "LC-ωPBE-D3(BJ)": -11.1, "CCSD(T)": -8.6, "ωB97M-V in C-PCM": -7.1}}], "net_reaction": {"about": "That bond's reaction with the neutral reagent, between separate molecules in the continuum with no explicit water, each at 1 mol/L but for water, which is pure. Against eight measured equilibria, ωB97M-V's net reactions are 28 kJ/mol (109%) too favourable for the four in which HF replaces a borate's OH, and 6 (47%) off on average for the rest.", "smiles": "C[Si](C)(O)O + O >> C + C[Si](O)(O)O", "free_energy_at_25_C_kJ_per_mol": {"ωB97M-V": -105.1, "PBE0-D3(BJ)": -99.2, "r²SCAN-D4": -109.5, "LC-ωPBE-D3(BJ)": -100.0, "CCSD(T)": -105.1, "ωB97M-V in C-PCM": -113.1}, "energy_without_thermal_terms_by_ωB97M-V_kJ_per_mol": -95.3}, "starts_in_the_search": 7847, "doubts": ["Some of these results are doubtful; see the notes after them."], "series": ["Si–CH₃, with OH or CH₃ on the centre, in which what changes is the number of CH₃ groups on the centre", "Si(CH₃)(OH)₂–CH₃ with each etchant"], "structures_ang": {"the separate cluster": ["C 1.542 0.029 0.908", "Si 0.007 0.351 -0.070", "C -1.054 -1.139 -0.388", "O 0.514 1.004 -1.518", "O -0.861 1.484 0.795", "H 1.293 -0.378 1.901", "H 2.119 0.958 1.053", "H 2.187 -0.698 0.390", "H -1.390 -1.589 0.561", "H -0.496 -1.903 -0.954", "H -1.950 -0.868 -0.972", "H -0.137 1.092 -2.231", "H -1.775 1.659 0.525"], "the reactants' complex": ["C -1.800 -1.128 0.188", "Si -0.215 -0.372 0.841", "O 0.823 -0.115 -0.376", "O -0.603 1.069 1.616", "C 0.518 -1.440 2.187", "O -1.525 2.952 -0.242", "O 0.153 1.775 -2.031", "O 3.284 0.597 0.216", "O 1.164 -2.041 -2.145", "H -2.277 -0.458 -0.548", "H -2.526 -1.316 0.997", "H -1.598 -2.088 -0.317", "H 0.280 -2.391 -2.325", "H -0.975 1.766 1.028", "H 1.434 -0.984 2.600", "H -0.193 -1.588 3.016", "H 0.786 -2.433 1.789", "H -2.443 2.768 -0.490", "H -0.286 1.355 -2.785", "H 0.419 1.010 -1.414", "H 3.214 1.470 0.628", "H 2.331 0.336 0.006", "H 1.015 -1.317 -1.459", "H -0.978 2.572 -0.980"], "saddle 1": ["C -0.118 1.598 -1.823", "Si 0.591 1.362 -0.107", "O 0.827 3.023 0.281", "O -0.475 1.038 1.155", "C 2.319 0.652 0.071", "O 0.040 -0.929 -0.541", "O -2.510 -1.138 -0.727", "O -2.242 -1.793 1.998", "O 0.481 -2.350 1.555", "H 0.000 2.639 -2.164", "H -1.192 1.356 -1.832", "H 0.372 0.936 -2.554", "H 1.222 3.179 1.152", "H -0.781 0.120 1.181", "H 2.355 -0.101 0.874", "H 3.057 1.437 0.302", "H 2.634 0.152 -0.859", "H 0.526 -1.192 -1.334", "H -2.848 -0.244 -0.883", "H -1.485 -1.040 -0.726", "H -2.462 -1.554 1.069", "H -1.294 -2.053 1.943", "H 0.613 -3.272 1.292", "H 0.370 -1.826 0.677"], "intermediate 1": ["C -0.172 -0.295 -2.757", "Si -0.012 -0.004 -0.899", "O 1.585 0.340 -0.314", "O -0.172 1.847 -0.987", "C -1.599 -0.134 0.130", "O 0.358 -1.756 -0.510", "O 1.467 0.237 2.433", "O 0.239 -2.284 2.106", "O 0.066 2.700 1.620", "H -0.809 -1.172 -2.961", "H -0.584 0.568 -3.305", "H 0.822 -0.516 -3.183", "H 1.807 1.272 -0.452", "H -1.033 2.118 -1.334", "H -1.405 0.177 1.170", "H -2.381 0.536 -0.262", "H -2.001 -1.159 0.159", "H 1.245 -2.013 -0.800", "H 1.630 0.267 1.460", "H 0.981 -0.611 2.530", "H -0.701 -2.348 2.328", "H 0.260 -2.113 1.116", "H 0.458 1.911 2.042", "H -0.048 2.431 0.671"], "saddle 2": ["C 0.979 2.073 1.637", "Si 0.299 0.814 0.446", "O -1.009 -0.101 0.993", "O -0.505 1.806 -0.650", "C 1.618 -0.952 1.992", "O -1.776 0.375 -2.737", "O 0.594 -1.064 -2.952", "O -3.073 -0.879 -0.614", "O 1.349 -0.003 -0.583", "H 0.497 3.055 1.495", "H 0.833 1.759 2.680", "H 2.063 2.198 1.479", "H -0.669 -0.788 1.591", "H -0.937 1.357 -1.409", "H 0.942 -0.951 2.874", "H 2.567 -0.505 2.356", "H 1.842 -2.025 1.800", "H -0.992 -0.195 -2.909", "H 0.481 -2.019 -2.831", "H 0.904 -0.726 -2.070", "H -3.065 -1.847 -0.655", "H -2.339 -0.642 0.007", "H -2.310 -0.131 -2.083", "H 1.710 -0.608 0.141"], "the products' complex": ["C 1.110 3.172 0.885", "Si 0.572 1.414 0.605", "O -0.519 1.071 1.819", "O -0.017 1.094 -0.846", "C 0.444 -2.751 -0.138", "O -2.115 -0.326 -1.323", "O -2.512 -0.793 1.305", "O 1.970 0.526 0.910", "O 1.454 -0.193 -2.605", "H 1.500 3.316 1.907", "H 1.904 3.459 0.177", "H 0.264 3.865 0.746", "H -1.220 0.400 1.646", "H -1.279 0.233 -1.143", "H 0.368 -3.783 0.237", "H 1.500 -2.506 -0.324", "H -0.124 -2.655 -1.075", "H -1.791 -1.130 -1.756", "H 0.033 -2.056 0.608", "H -3.381 -0.446 1.557", "H 1.926 -0.418 0.696", "H -2.465 -0.684 0.317", "H 0.909 0.301 -1.915", "H 1.469 -1.108 -2.290"]}, "notes_on_the_results": {"doubts": ["The structures' own method gives a barrier 34 kJ/mol higher, so ωB97M-V's own saddle may lie elsewhere."]}, "run_times": ["search by a learned potential (OrbMol-v2) plus a model of solvation (24 atoms): 602 s on 32 vCPUs (AMD EPYC).", "convergence of saddles, with the descents to their ends, by B3LYP-D4 in C-PCM water, in PySCF, 2 runs (24 atoms): 434 to 541 s each on 8 vCPUs (AMD EPYC, Intel Xeon).", "relaxation of the lowest candidates by B3LYP-D4 in C-PCM water, in PySCF, 3 runs (24 atoms): 293 to 461 s each on 8 vCPUs (AMD EPYC).", "vibrations by B3LYP-D4 in C-PCM water, in PySCF, 5 runs (24 atoms): 375 to 616 s each on 16 vCPUs (AMD EPYC, Intel Xeon).", "search by a learned potential (OrbMol-v2) plus a model of solvation, 3 runs (11 to 13 atoms): 84 to 298 s each on 16 vCPUs (AMD EPYC).", "relaxation of the lowest candidates by B3LYP-D4 in C-PCM water, in PySCF, 5 runs (3 to 13 atoms): 17 to 119 s each on 4 vCPUs (AMD EPYC).", "vibrations by B3LYP-D4 in C-PCM water, in PySCF, 5 runs (3 to 13 atoms): 7 to 189 s each on 4 vCPUs (AMD EPYC).", "search by a learned potential (OrbMol-v2) plus a model of solvation, 2 runs (3 to 5 atoms): 10 to 12 s each on 4 vCPUs (AMD EPYC).", "def2-TZVPD single points in PySCF, in four functionals in SMD water, and in ωB97M-V also in C-PCM and a vacuum, 10 runs (3 to 24 atoms): 18 to 654 s each on 4 vCPUs (AMD EPYC, Intel Xeon)."]}